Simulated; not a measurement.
{"formula": "Cs4TlCe3Se8", "space_group": "R-3m", "property": "plasma frequency and Fermi velocity", "method": {"name": "r²SCAN+rVV10", "program": "The DFT code and BoltzTraP2 26.3.1", "known_error": "In our tests on 28 metals, its plasma frequencies missed the measured ones by 13% in the median and were mostly too high, most of all in the magnets Fe and FeSn, at 1.7 and 2.6 times the measured."}, "notes": ["BoltzTraP2 interpolated the bands from 2496 irreducible k-points. The sums over the Fermi surface are at 300 K, without spin–orbit coupling. The plasma frequency is Drude's, unscreened. All electrons are taken to have one mean free path λ, which isn't calculated. Correlations that make electrons heavier are left out.", "These are the figures of the magnetic order that is given, and can change much with that order.", "Where Ce's 4f states lie at the Fermi level, their correlation can make the real velocity and plasma frequency far lower.", "The remaining notes are on the crystal's structure and ground state.", "r²SCAN leaves the 4f electron of trivalent Ce at the Fermi level, which can make an insulator a metal. A partly filled 4f shell has several states in r²SCAN, and a calculation can end in one that is up to 0.1 eV per atom above the lowest.", "r²SCAN+rVV10 can give a metal moments that are too large, or that the real one lacks, and can choose the wrong order."], "caution": "The crystal's structure or ground state is in some doubt; see the notes after the results.", "values": {"plasma_frequency_eV": 1.04, "rms_fermi_velocity_1e5_m_per_s": 0.95, "resistivity_times_mean_free_path_1e-16_ohm_m2": 106, "lowest_plasma_frequency_eV": 0.2, "highest_plasma_frequency_eV": 1.26, "resistivity_times_mean_free_path_along_best_axis_1e-16_ohm_m2": 72.7, "resistivity_times_mean_free_path_along_worst_axis_1e-16_ohm_m2": null, "spin_polarisation_of_current_percent": -38}, "structure": {"cell": {"a": 8.739, "c": 24.903}, "sites": [["Cs", "3a", 0, 0, 0], ["Cs", "9e", 0.5, 0, 0], ["Tl", "3b", 0, 0, 0.5], ["Ce", "9d", 0.5, 0, 0.5], ["Se", "6c", 0, 0, 0.2302], ["Se", "18h", 0.1613, 0.8387, 0.1032]], "relaxed_in": "r²SCAN+rVV10", "starting_structure": "a calculated one from the Alexandria database"}, "ground_state": {"method": "r²SCAN+rVV10", "program": "dft", "energy_above_hull_meV_per_atom": 39, "magnetic_order": "ferromagnetic", "kind_of_order_is_decided_in_this_method": false}, "notes_on_the_results": {"notes": ["The plasma frequency is 1.26 eV in the ab plane and 0.20 along c, with a root mean square of 1.04.", "The resistivity times λ is 72.7 × 10⁻¹⁶ Ω m² in the ab plane and 1400 along c, with a harmonic mean of 106. A product of over 999 isn't given as a value, since it is only rough, and the k-mesh's noise can make it far too low.", "The mean plasma frequency is 0.58 eV for the majority spin and 0.86 eV for the minority spin, which add in squares. In these sums the two spins have 1.47 and 0.08 states per eV and atom, with root-mean-square velocities of 0.55 and 3.41 × 10⁵ m/s. With one relaxation time, the current's spin polarisation is 38%, in favour of the minority spin.", "The remaining notes are on the crystal's structure and ground state.", "The magnetic order is undecided, since the lowest states are too close to rank with confidence.", "The ground state's Fermi level lies about 0.2 eV below a gap of about 0.5 eV, with 2 holes between them for every 16 atoms."]}, "run_times": {"this_property": ["r²SCAN+rVV10 single point with band energies, 15 runs (16 atoms, 8×8×8 k-mesh, spin-polarised): from 4.2 min (bands at 24 k-points) to 25 min (bands at 624 k-points) on 16 vCPUs (Intel Xeon), summing to 3.5 h.", "BoltzTraP2, band interpolation and Boltzmann transport, 6 runs (16 atoms, 5 bands): from 3 s (24 irreducible k-points) to 53 s (2,496 irreducible k-points) on 4 vCPUs, summing to 70 s.", "Together these used 57 vCPU-hours."]}}